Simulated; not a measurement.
{"formula": "La6GaTe5", "space_group": "C2/m", "property": "Bader charges", "method": {"name": "r²SCAN+rVV10, with Bader's analysis of the density", "program": "our DFT code", "known_error": "In our tests on over 100 crystals, our DFT code's and VASP's mean charges of an element differed by 0.01 e in the median, and by about 0.3 e at most, in perchlorates, where our DFT code's match a calculation with all the electrons."}, "notes": ["A Bader charge is not an oxidation state: in a salt it's usually smaller, and in an alloy it also counts how the atoms share the space.", "Our own script averages the atoms' charges, and gives any maximum of the density on a bond between two like atoms of a non-metal or metalloid to those atoms.", "Electrons between the atoms, as in an electride, count as an atom's unless the density has a maximum there.", "The values leave out spin–orbit coupling."], "values": {"mean_charges_e": {"La": 1.5, "Ga": -1.95, "Te": -1.41}, "mean_basin_volumes_Å3": {"La": 25.0, "Ga": 38.1, "Te": 42.9}}, "structure": {"cell": {"a": 7.905, "b": 13.679, "c": 7.894, "beta": 109.47}, "sites": [["La", "4i", 0.235, 0, 0.7575], ["La", "8j", 0.2374, 0.1584, 0.2384], ["Ga", "2a", 0, 0, 0], ["Te", "2d", 0, 0.5, 0.5], ["Te", "4g", 0, 0.3345, 0], ["Te", "4h", 0, 0.1732, 0.5]], "relaxed_in": "r²SCAN+rVV10", "starting_structure": "a calculated one from the Alexandria database"}, "ground_state": {"method": "r²SCAN+rVV10", "program": "our DFT code", "energy_above_hull_meV_per_atom": 0, "magnetic_order": "none"}, "run_times": {"this_property": ["Our DFT code, r²SCAN+rVV10 single point with Bader charges (12 atoms, 240 k-points): 39 s on 16 vCPUs (AMD EPYC)."]}}